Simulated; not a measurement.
{"formula": "AgMnCr4S8", "space_group": "F-43m", "property": "magnetocrystalline anisotropy and orbital moments", "method": {"name": "r²SCAN with spin–orbit coupling, by second variation with a local stand-in for r²SCAN's exchange–correlation kernel in the spins' response", "program": "dft", "known_error": "We haven't tested its orbital moments against measurements."}, "notes": ["Orbital moments are means over a site's atoms, within atomic spheres, in second variation, and positive where parallel to the atom's spin.", "The finest k-mesh has 216 points, with 146 empty bands and a smearing of 0.1 eV.", "An element's sites are numbered as they come in the structure.", "The remaining notes are on the crystal's structure and ground state.", "Without a U, r²SCAN can turn an insulating sulfide or selenide with moments into a metal, as r²SCAN did GaV₄S₈ in our tests, though most such metals had no gap in HSE06 either.", "r²SCAN can give a metal moments that are too large, or that the real one lacks, and can choose the wrong order."], "caution": "The crystal's structure or ground state is in some doubt; see the notes after the results.", "structure": {"cell": {"a": 10.129}, "sites": [["Ag", "4a", 0, 0, 0], ["Mn", "4c", 0.25, 0.25, 0.25], ["Cr", "16e", 0.6267, 0.6267, 0.6267], ["S", "16e", 0.3855, 0.3855, 0.3855], ["S", "16e", 0.8611, 0.8611, 0.8611]], "relaxed_in": "r²SCAN", "starting_structure": "a calculated one, made by putting other elements into a structure from the Materials Project or the Crystallography Open Database and relaxing it with the learned potential PET-OMat"}, "values": {"anisotropy_constant_MJ_per_m3": null, "spin_magnetisation_T": 0.72, "orbital_moments_μB": {"spins along a": {"Ag": 0.011, "Cr": -0.02}}}, "ground_state": {"method": "r²SCAN", "program": "dft", "energy_above_hull_meV_per_atom": 0, "magnetic_order": "ferromagnetic"}, "notes_on_the_results": {"notes": ["Spin–orbit coupling is added to the collinear state by second variation. In r²SCAN the spin moments within atomic spheres are Ag −0.09, Mn 4.07, Cr 2.79, S1 −0.10, S2 −0.14 μB.", "The crystal and its order are cubic, so to second order in the coupling no direction is favoured. The fourth-order constant that is left isn't calculated. In a metal it is usually some hundredths of a MJ/m³, but can be much more where an atom has a large orbital moment.", "The remaining notes are on the crystal's structure and ground state.", "The Mn ions lie on a symmetry axis and, by a rough count from the net moment, may have their d level partly filled, and no run started from a Jahn–Teller distortion that alternates from ion to ion. So r²SCAN could have missed a gap that needs such a distortion, or an order of the orbitals or charges.", "The ground state's Fermi level lies about 0.3 eV below a gap of about 1.1 eV, with 1 hole between them for every 14 atoms."]}, "run_times": {"this_property": ["r²SCAN single point with force-theorem magnetic anisotropy (14 atoms, 6×6×6 k-mesh, spin-polarised): 43 s on 16 vCPUs (AMD EPYC)."]}}